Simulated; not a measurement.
{"formula": "Cs2CoO3", "space_group": "Cmce", "property": "infrared spectrum", "method": {"name": "r²SCAN+U (U = 2.3 eV on Co), from the harmonic vibrations at Γ and the Born charges, with those charges from Berry phases, and with the electronic permittivity in HSE06", "program": "dft", "known_error": "In our tests of r²SCAN on 200 measured infrared and Raman lines of 41 crystals, half of the frequencies were within 1.6% and nine in ten within 7%, soft ones worst, but no intensity was compared with a measurement; none of those tests was on a magnet."}, "notes": ["In our tests HSE06's electronic permittivity was 5% below the measured one in MnO, and 7 to 25% below PBEsol+U's in four oxides.", "By symmetry, the optical modes are 11Ag + 7B1g + 6B2g + 12B3g, seen in Raman spectra alone; 11B1u + 10B2u + 6B3u, seen in infrared spectra alone; and 6Au, seen in neither.", "Only a few kinds of bond are examined in naming a mode's motion, so it may also stretch others.", "The lines are at their harmonic, transverse frequencies. Stability away from Γ wasn't calculated. Intensities are areas, averaged over directions and for a mole of the formula as it's written. A relative one has the largest as 100, and is null where symmetry forbids the line. Brackets give the direction of the field that is absorbed. Only the main shares of the kinetic energy are given.", "The remaining notes are on the crystal's structure and ground state.", "In our tests on oxides, the gap in r²SCAN with a U missed measured ones by 0.5 eV on average, and was about as often too wide as too narrow.", "r²SCAN+U can choose the wrong magnetic order, or give one to a crystal that really has none."], "structure": {"cell": {"a": 5.995, "b": 12.58, "c": 13.794}, "sites": [["Cs", "8f", 0, 0.0562, 0.1395], ["Cs", "8f", 0, 0.1377, 0.574], ["Co", "8f", 0, 0.2396, 0.3239], ["O", "8e", 0.25, 0.2659, 0.25], ["O", "8f", 0, 0.1044, 0.3563], ["O", "8f", 0, 0.1767, 0.9252]], "relaxed_in": "r²SCAN+U (U = 2.3 eV on Co)", "starting_structure": "a calculated one from the Materials Project"}, "values": {"infrared_active_lines": 27, "strongest_line_cm-1": 597, "its_intensity_km_per_mol": 933, "total_intensity_km_per_mol": 2635, "highest_polar_longitudinal_frequency_cm-1": 726, "lines": [{"frequency_cm-1": 28, "symmetry": "B1u (∥ c)", "relative_intensity": 0, "raman_active": false, "kinetic_energy": "Cs 90%"}, {"frequency_cm-1": 33, "symmetry": "B1g", "relative_intensity": null, "raman_active": true, "kinetic_energy": "Cs 70%, Co 17%"}, {"frequency_cm-1": 34, "symmetry": "Ag", "relative_intensity": null, "raman_active": true, "kinetic_energy": "Cs 71%, Co 17%"}, {"frequency_cm-1": 35, "symmetry": "B3g", "relative_intensity": null, "raman_active": true, "kinetic_energy": "Cs 97%"}, {"frequency_cm-1": 46, "symmetry": "Au", "relative_intensity": null, "raman_active": false, "kinetic_energy": "Cs 89%"}, {"frequency_cm-1": 46, "symmetry": "Ag", "relative_intensity": null, "raman_active": true, "kinetic_energy": "Cs 73%"}, {"frequency_cm-1": 50, "symmetry": "B2g", "relative_intensity": null, "raman_active": true, "kinetic_energy": "Cs 84%"}, {"frequency_cm-1": 51, "symmetry": "B2u (∥ b)", "relative_intensity": 0, "raman_active": false, "kinetic_energy": "Cs 91%"}, {"frequency_cm-1": 60, "symmetry": "B1u (∥ c)", "relative_intensity": 0, "raman_active": false, "kinetic_energy": "Cs 94%"}, {"frequency_cm-1": 64, "symmetry": "B3g", "relative_intensity": null, "raman_active": true, "kinetic_energy": "Cs 99%"}, {"frequency_cm-1": 66, "symmetry": "B1g", "relative_intensity": null, "raman_active": true, "kinetic_energy": "Cs 92%"}, {"frequency_cm-1": 67, "symmetry": "B3g", "relative_intensity": null, "raman_active": true, "kinetic_energy": "Cs 80%"}, {"frequency_cm-1": 68, "symmetry": "Ag", "relative_intensity": null, "raman_active": true, "kinetic_energy": "Cs 97%"}, {"frequency_cm-1": 70, "symmetry": "B2u (∥ b)", "relative_intensity": 0, "raman_active": false, "kinetic_energy": "Cs 97%"}, {"frequency_cm-1": 72, "symmetry": "B3u (∥ a)", "relative_intensity": 0, "raman_active": false, "kinetic_energy": "Cs 93%"}, {"frequency_cm-1": 74, "symmetry": "B1u (∥ c)", "relative_intensity": 0, "raman_active": false, "kinetic_energy": "Cs 100%"}, {"frequency_cm-1": 75, "symmetry": "B2g", "relative_intensity": null, "raman_active": true, "kinetic_energy": "Cs 98%"}, {"frequency_cm-1": 76, "symmetry": "Au", "relative_intensity": null, "raman_active": false, "kinetic_energy": "Cs 94%"}, {"frequency_cm-1": 77, "symmetry": "B3g", "relative_intensity": null, "raman_active": true, "kinetic_energy": "Cs 92%"}, {"frequency_cm-1": 80, "symmetry": "Ag", "relative_intensity": null, "raman_active": true, "kinetic_energy": "Cs 92%"}, {"frequency_cm-1": 84, "symmetry": "B2u (∥ b)", "relative_intensity": 1, "raman_active": false, "kinetic_energy": "Cs 80%"}, {"frequency_cm-1": 87, "symmetry": "B2u (∥ b)", "relative_intensity": 5, "raman_active": false, "kinetic_energy": "Cs 50%, O 27%, Co 24%"}, {"frequency_cm-1": 96, "symmetry": "Ag", "relative_intensity": null, "raman_active": true, "kinetic_energy": "Cs 56%, O 23%, Co 21%"}, {"frequency_cm-1": 108, "symmetry": "B3u (∥ a)", "relative_intensity": 6, "raman_active": false, "kinetic_energy": "Co 39%, Cs 32%, O 29%"}, {"frequency_cm-1": 108, "symmetry": "B1g", "relative_intensity": null, "raman_active": true, "kinetic_energy": "Co 37%, Cs 35%, O 28%"}, {"frequency_cm-1": 112, "symmetry": "B1u (∥ c)", "relative_intensity": 8, "raman_active": false, "kinetic_energy": "Cs 37%, O 32%, Co 31%"}, {"frequency_cm-1": 118, "symmetry": "B3g", "relative_intensity": null, "raman_active": true, "kinetic_energy": "Co 40%, O 35%, Cs 24%"}, {"frequency_cm-1": 123, "symmetry": "B2g", "relative_intensity": null, "raman_active": true, "kinetic_energy": "O 78%, Cs 17%"}, {"frequency_cm-1": 124, "symmetry": "Au", "relative_intensity": null, "raman_active": false, "kinetic_energy": "O 80%"}, {"frequency_cm-1": 127, "symmetry": "B1u (∥ c)", "relative_intensity": 2, "raman_active": false, "kinetic_energy": "O 51%, Co 41%"}, {"frequency_cm-1": 137, "symmetry": "B3g", "relative_intensity": null, "raman_active": true, "kinetic_energy": "Co 48%, O 45%"}, {"frequency_cm-1": 150, "symmetry": "Ag", "relative_intensity": null, "raman_active": true, "kinetic_energy": "O 82%"}, {"frequency_cm-1": 151, "symmetry": "B2u (∥ b)", "relative_intensity": 4, "raman_active": false, "kinetic_energy": "O 85%"}, {"frequency_cm-1": 152, "symmetry": "B3u (∥ a)", "relative_intensity": 4, "raman_active": false, "kinetic_energy": "O 97%"}, {"frequency_cm-1": 157, "symmetry": "B1g", "relative_intensity": null, "raman_active": true, "kinetic_energy": "O 98%"}, {"frequency_cm-1": 209, "symmetry": "Au", "relative_intensity": null, "raman_active": false, "kinetic_energy": "O 90%"}, {"frequency_cm-1": 210, "symmetry": "B1g", "relative_intensity": null, "raman_active": true, "kinetic_energy": "O 98%"}, {"frequency_cm-1": 210, "symmetry": "B3u (∥ a)", "relative_intensity": 0, "raman_active": false, "kinetic_energy": "O 98%"}, {"frequency_cm-1": 216, "symmetry": "B2g", "relative_intensity": null, "raman_active": true, "kinetic_energy": "O 90%"}, {"frequency_cm-1": 217, "symmetry": "Ag", "relative_intensity": null, "raman_active": true, "kinetic_energy": "O 60%, Co 40%"}, {"frequency_cm-1": 224, "symmetry": "B3g", "relative_intensity": null, "raman_active": true, "kinetic_energy": "O 73%, Co 27%"}, {"frequency_cm-1": 228, "symmetry": "B1u (∥ c)", "relative_intensity": 0, "raman_active": false, "kinetic_energy": "O 71%, Co 29%"}, {"frequency_cm-1": 229, "symmetry": "B2u (∥ b)", "relative_intensity": 0, "raman_active": false, "kinetic_energy": "O 50%, Co 48%"}, {"frequency_cm-1": 276, "symmetry": "B3g", "relative_intensity": null, "raman_active": true, "kinetic_energy": "O 95%"}, {"frequency_cm-1": 285, "symmetry": "Au", "relative_intensity": null, "raman_active": false, "kinetic_energy": "O 96%"}, {"frequency_cm-1": 286, "symmetry": "B2g", "relative_intensity": null, "raman_active": true, "kinetic_energy": "O 96%"}, {"frequency_cm-1": 288, "symmetry": "B1u (∥ c)", "relative_intensity": 5, "raman_active": false, "kinetic_energy": "O 92%"}, {"frequency_cm-1": 290, "symmetry": "B3u (∥ a)", "relative_intensity": 30, "raman_active": false, "kinetic_energy": "O 70%, Co 30%"}, {"frequency_cm-1": 294, "symmetry": "B1g", "relative_intensity": null, "raman_active": true, "kinetic_energy": "O 71%, Co 29%"}, {"frequency_cm-1": 303, "symmetry": "B2u (∥ b)", "relative_intensity": 0, "raman_active": false, "kinetic_energy": "O 86%"}, {"frequency_cm-1": 304, "symmetry": "B1u (∥ c)", "relative_intensity": 5, "raman_active": false, "kinetic_energy": "O 82%, Co 18%"}, {"frequency_cm-1": 304, "symmetry": "Ag", "relative_intensity": null, "raman_active": true, "kinetic_energy": "O 78%, Co 22%"}, {"frequency_cm-1": 315, "symmetry": "B3g", "relative_intensity": null, "raman_active": true, "kinetic_energy": "O 85%"}, {"frequency_cm-1": 344, "symmetry": "Ag", "relative_intensity": null, "raman_active": true, "kinetic_energy": "O 63%, Co 36%"}, {"frequency_cm-1": 348, "symmetry": "B2u (∥ b)", "relative_intensity": 3, "raman_active": false, "kinetic_energy": "O 63%, Co 37%"}, {"frequency_cm-1": 357, "symmetry": "Au", "relative_intensity": null, "raman_active": false, "kinetic_energy": "Co 82%, O 18%"}, {"frequency_cm-1": 358, "symmetry": "B2g", "relative_intensity": null, "raman_active": true, "kinetic_energy": "Co 81%, O 19%"}, {"frequency_cm-1": 597, "symmetry": "B3u (∥ a)", "relative_intensity": 100, "raman_active": false, "kinetic_energy": "O 89%", "motion": "stretches Co–O"}, {"frequency_cm-1": 597, "symmetry": "B1g", "relative_intensity": null, "raman_active": true, "kinetic_energy": "O 89%", "motion": "stretches Co–O"}, {"frequency_cm-1": 655, "symmetry": "B1u (∥ c)", "relative_intensity": 38, "raman_active": false, "kinetic_energy": "O 80%, Co 20%", "motion": "stretches Co–O"}, {"frequency_cm-1": 670, "symmetry": "B3g", "relative_intensity": null, "raman_active": true, "kinetic_energy": "O 76%, Co 24%", "motion": "stretches Co–O"}, {"frequency_cm-1": 684, "symmetry": "Ag", "relative_intensity": null, "raman_active": true, "kinetic_energy": "O 73%, Co 27%", "motion": "stretches Co–O"}, {"frequency_cm-1": 688, "symmetry": "B1u (∥ c)", "relative_intensity": 23, "raman_active": false, "kinetic_energy": "O 72%, Co 28%", "motion": "stretches Co–O"}, {"frequency_cm-1": 689, "symmetry": "B2u (∥ b)", "relative_intensity": 43, "raman_active": false, "kinetic_energy": "O 74%, Co 26%", "motion": "stretches Co–O"}, {"frequency_cm-1": 709, "symmetry": "B3g", "relative_intensity": null, "raman_active": true, "kinetic_energy": "O 78%, Co 22%", "motion": "stretches Co–O"}, {"frequency_cm-1": 712, "symmetry": "Ag", "relative_intensity": null, "raman_active": true, "kinetic_energy": "O 86%", "motion": "stretches Co–O"}, {"frequency_cm-1": 715, "symmetry": "B2u (∥ b)", "relative_intensity": 1, "raman_active": false, "kinetic_energy": "O 85%", "motion": "stretches Co–O"}, {"frequency_cm-1": 716, "symmetry": "B1u (∥ c)", "relative_intensity": 0, "raman_active": false, "kinetic_energy": "O 100%", "motion": "stretches Co–O"}, {"frequency_cm-1": 717, "symmetry": "B3g", "relative_intensity": null, "raman_active": true, "kinetic_energy": "O 98%", "motion": "stretches Co–O"}]}, "ground_state": {"method": "r²SCAN+U", "program": "dft", "energy_above_hull_meV_per_atom": 0, "magnetic_order": "antiferromagnetic"}, "notes_on_the_results": {"notes": ["The Born charges, as means over directions and each element's atoms, are 1.38 for Cs, 2.42 for Co and −1.73 for O. A line's dipole needn't follow from the mean Born charges, since their principal values run from 1.14 to 1.69 for Cs, from 1.75 to 3.33 for Co and from −3.99 to −0.70 for O."]}, "run_times": {"this_property": ["r²SCAN+U finite-difference Γ-point phonons with their ground state (48 atoms, 16 k-points, spin-polarised): 7.7 min on 16 vCPUs (AMD EPYC).", "r²SCAN+U single point with Berry-phase polarisation, 24 runs (48 atoms, 45 k-points, spin-polarised): 26 s to 4.1 min each on 16 vCPUs, summing to 50 min.", "HSE06 single point (48 atoms, 4 k-points, spin-polarised): 52 s on 16 vCPUs (AMD EPYC).", "HSE06 DFPT permittivity and Born charges with their ground state (48 atoms, 4 k-points, further k-points of its own for the field's response, spin-polarised): 16 min on 32 vCPUs (Intel Xeon).", "Together these used 24 vCPU-hours."]}}